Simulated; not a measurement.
{"formula": "K2NaAcCl6", "space_group": "P2_1/c", "property": "orbital make-up of the electronic states", "method": {"name": "r²SCAN+rVV10, with Löwdin's projections of the states", "program": "our DFT code", "known_error": "In our tests on 61 crystals, our DFT code and VASP agreed within 0.05 eV on a centre and 1 point on a share nine times in ten, but another choice of orbitals often changes a share by 10 to 60% of itself, and typically moves a centre by 0.1 eV, or by 0.3 for an early metal's d and 0.7 for a metal's p."}, "notes": ["Our DFT code projects the states on free atoms' orbitals, made orthogonal by Löwdin's method, and our own script averages over energy, so counts and shares are approximate.", "A shell's centre is the mean energy of the middle 80% of its filled states, over all its element's atoms, and its marks are the means around their 10% and 90% points. Its count includes its share of the bonds, so a formally empty shell has one too.", "Energies are from the valence-band top, and states are counted down to −12 eV, or −17 for K 3p, Ac 6d and Cl 3p. A shell may have gaps between its marks, so its centre is a mean and needn't be a level. Weight in a distant band can pull a mark far out, and the centre too.", "The shares of the highest filled and the lowest empty state are means over any states that are degenerate with them. Those within 0.3 eV can differ, since a flatter band nearby can outweigh that state.", "The d shell of Ac is wide enough to take in part of the neighbours' states, so its weight in the filled states can be too high.", "The f shell of Ac is empty in the free atom, so its count is mixed in from other states, and its weight in the filled states depends much on the projection.", "The values leave out spin–orbit coupling.", "The remaining notes are on the crystal's structure and ground state.", "The gap of a halide in r²SCAN+rVV10 is typically 25 to 35% too narrow, by our tests."], "caution": "Some of these results are doubtful; see the notes after them.", "structure": {"cell": {"a": 7.287, "b": 7.798, "c": 12.586, "beta": 122.96}, "sites": [["K", "4e", 0.2108, 0.0822, 0.7437], ["Na", "2a", 0, 0, 0], ["Ac", "2d", 0.5, 0, 0.5], ["Cl", "4e", 0.1201, 0.1955, 0.4382], ["Cl", "4e", 0.2425, 0.6928, 0.4336], ["Cl", "4e", 0.373, 0.0468, 0.2424]], "relaxed_in": "r²SCAN+rVV10", "starting_structure": "a calculated one from the Alexandria database"}, "values": {"filled_shells": {"K 3p": {"electrons_per_atom": 6.0, "centre_eV": -10.85, "lower_mark_eV": -11.0, "upper_mark_eV": -10.8}, "Ac 6d": {"electrons_per_atom": 1.6, "centre_eV": null, "lower_mark_eV": null, "upper_mark_eV": -0.6}, "Ac 5f": {"electrons_per_atom": 0.5, "centre_eV": -0.6, "lower_mark_eV": -6.5, "upper_mark_eV": -0.1}, "Cl 3p": {"electrons_per_atom": 5.6, "centre_eV": -0.65, "lower_mark_eV": -1.5, "upper_mark_eV": -0.1}}, "shares_within_0.3_eV_of_the_valence_band_top_percent": {"Cl 3p": 97, "Ac 5f": 1, "the rest": 1}, "shares_within_0.3_eV_of_the_conduction_band_bottom_percent": {"Ac 6d": 11, "Cl 3p": 3, "the rest": 86}, "shares_of_the_highest_filled_state_percent": {"Cl 3p": 99, "the rest": 1}, "shares_of_the_lowest_empty_state_percent": {"the rest": 99}}, "ground_state": {"method": "r²SCAN+rVV10", "program": "our DFT code", "energy_above_hull_meV_per_atom": 71, "magnetic_order": "none"}, "notes_on_the_results": {"notes": ["Part of Ac 6d lies far down, among the s bands, which pull its lower mark down to −12.9 eV, and can pull its centre too, which comes out at −3.44 eV, so neither is given as a value.", "The highest energy at which K 3p holds most of the states is −10.73 eV, and the next band begins 8.90 eV above that.", "The rest of the states lies in shells that aren't named, such as most elements' outer s, or in no orbital, as between the atoms. At the conduction-band bottom it is so large that the named shells are a poor description. Most metals' empty p shells aren't projected on, so their neighbours' counts and shares take in part of that weight."]}, "run_times": {"this_property": ["Our DFT code, r²SCAN+rVV10 single point with density of states (20 atoms, 48 k-points, 336-point k-mesh for the density of states): 1.8 min on 16 vCPUs (Intel Xeon)."]}}